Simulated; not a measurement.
{"formula": "Zr4Ga3", "space_group": "P6/mmm", "property": "electric field gradients and quadrupole couplings", "method": {"name": "r²SCAN", "program": "dft", "known_error": "In our tests on 74 crystals, 83 quadrupole couplings of various elements lay typically 10% from the measured ones, and within 25% four times in five, though small ones can be far off."}, "notes": ["The gradients are for atoms at rest. Vzz is the tensor's principal value of largest size. A coupling is the size of eQVzz/h, for the isotope's tabulated quadrupole moment Q (Stone, IAEA, INDC(NDS)-0833, 2021). A site's number counts its element's sites in the structure's order."], "caution": "Some of these results are doubtful; see the notes after them.", "structure": {"cell": {"a": 5.401, "c": 5.3}, "sites": [["Zr", "2c", "1/3", "2/3", 0], ["Zr", "2e", 0, 0, 0.2413], ["Ga", "3g", 0.5, 0, 0.5]], "relaxed_in": "r²SCAN", "starting_structure": "a calculated one from the Alexandria database"}, "values": {"sites": {"Zr1": {"Vzz_1e21_V_per_m2": 5.36, "asymmetry": 0.0, "isotope": "91Zr", "quadrupole_coupling_size_MHz": 22.8, "highest_NQR_line_MHz": 6.84}, "Zr2": {"Vzz_1e21_V_per_m2": 15.9, "asymmetry": 0.0, "isotope": "91Zr", "quadrupole_coupling_size_MHz": 67.8, "highest_NQR_line_MHz": 20.3}, "Ga": {"Vzz_1e21_V_per_m2": -7.41, "asymmetry": 0.79, "Vzz_axis": "along c", "isotope": "69Ga", "quadrupole_coupling_size_MHz": 30.6, "highest_NQR_line_MHz": 16.8}}}, "ground_state": {"method": "r²SCAN", "program": "dft", "energy_above_hull_meV_per_atom": 62, "magnetic_order": "none"}, "notes_on_the_results": {"notes": ["By Löwdin's projections, Ga's p orbital along the axis of Vzz holds 0.99 electrons, and the two across it 0.74 each on average. These counts move charge from anions to cations, so they compare only between sites with like neighbours, and to about 0.03 electron. In our tests such counts followed large changes of a gradient, but not always those of about 10%.", "At Zr1 and Zr2, a coarser mesh of k-points may change the gradient by up to a quarter, or by 0.04 × 10²¹ V/m² where it is small."]}, "run_times": {"this_property": ["r²SCAN single point with electric field gradients (7 atoms, 3,600 k-points): 10 s on 16 vCPUs (AMD EPYC).", "r²SCAN single point with electric field gradients (7 atoms, 12×12×12 k-mesh): 17 s on 4 vCPUs (AMD EPYC).", "r²SCAN single point (7 atoms, 810 k-points): 13 s on 4 vCPUs (AMD EPYC).", "Together these used 4.7 vCPU-minutes."]}}